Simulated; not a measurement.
{"formula": "VMo4Cr", "space_group": "P4/mmm", "property": "optical response and colour of a metal", "method": {"name": "r²SCAN", "program": "dft", "known_error": "In our tests on 21 metals, its reflectance near 633 nm missed the measured one by 4 percentage points in the median, but by 19 to 28 in copper, TiN and AuAl₂, and in an earlier test by 38 in VN."}, "notes": ["The spectrum is that of independent particles, without local fields or spin–orbit coupling. The free electrons' damping isn't calculated, but taken as 0.1 eV. The transitions between bands are smeared by 0.1 eV, and their lifetimes, which would smooth peaks and dips, are left out.", "A reflectance is a flat surface's at normal incidence, and the colour is that of its mirror reflection in daylight. They and ε are means over polarisations. The film is free-standing and has that mean ε, and the sunlight is AM1.5G. The sphere is far smaller than the wavelength, and a value for a range is a mean over photon energy.", "The lowest plasmon is taken as the first energy at which ε₁ rises through zero with an ε₂ under 2, or under 5 if that zero is sharp. The strongest peak of energy loss can lie far higher. Over 8 eV ε₁ often grazes zero, so the plasmon can be many eV wide, and another zero could have counted. Its energy hasn't been tested against measurement.", "The remaining notes are on the crystal's structure and ground state.", "r²SCAN puts the magnetic metals Cr, Fe and Co too low in energy beside many of their compounds, so one that has been made can seem unstable, most of all where that element is among its competing phases."], "structure": {"cell": {"a": 3.076, "c": 9.216}, "sites": [["V", "1a", 0, 0, 0], ["Mo", "2g", 0, 0, 0.3382], ["Mo", "2h", 0.5, 0.5, 0.1664], ["Cr", "1d", 0.5, 0.5, 0.5]], "relaxed_in": "r²SCAN", "starting_structure": "a calculated one from the Alexandria database"}, "values": {"unscreened_plasma_energy_of_free_electrons_eV": 7.27, "least_unscreened_plasma_energy_over_polarisations_eV": 7.15, "polarisation_of_plasmon_and_onset": "none, as they are those of the mean ε", "lowest_plasmon_eV": 11.15, "interband_onset_eV": null, "reflectance_percent": {"450 nm": 58, "550 nm": 63, "633 nm": 62, "650 nm": 62}, "permittivity_at_633_nm": {"ε1": 0.5, "ε2": 34}, "interband_ε2": {"0.5 eV": 25, "0.75 eV": 27, "1 eV": 38, "1.25 eV": 42, "1.5 eV": 36, "2 eV": 33, "3 eV": 23, "5 eV": 18}, "colour_CIELAB": {"L*": 83, "a*": -2, "b*": 4, "C*": 5}, "sunlight_absorbed_by_an_opaque_piece_percent": 34, "daylight_through_a_10_nm_film_percent": 12, "width_of_hyperbolic_range_eV": 0.0, "absorption_of_a_small_sphere_in_water_um2_per_um3": {"400 to 700 nm": 9.5, "700 to 1350 nm": 3.7}, "mean_interband_ε2_from_800_to_2500_nm": 34}, "ground_state": {"method": "r²SCAN", "program": "dft", "energy_above_hull_meV_per_atom": 86, "magnetic_order": "none"}, "notes_on_the_results": {"notes": ["The free electrons' plasma energy is 7.27 eV (7.3 across c and 7.1 along c). The mean ε₁ first rises through zero at 1.77 eV, but with an ε₂ of 33 that is too damped to count as a plasmon. The lowest zero that is sharp, or has little loss, is the plasmon at 11.15 eV.", "Up to 8 eV, the mean ε₂ of the transitions between bands has a local peak of 42 at 1.2 eV. It is already over 1 at 0.3 eV, the lowest energy that is looked at, so no onset is given. A clear window, in which it stays under 1 just above the plasmon, is looked for only where the plasmon lies under 5 eV.", "The absorption of a small sphere of it in water has no strong, clear peak between 0.5 and 5 eV, but rises to 24 μm² per μm³ by 5 eV. The sphere's plasmon needs ε₁ near −3.5 and a small ε₂.", "From 2.86 eV to 3.09 eV, ε₁ is negative for one polarisation and positive for another, and that is the widest of several such stretches. But to count as hyperbolic it has to be larger in size than ε₂ in both, and no such range is 0.05 eV wide. Within that stretch it comes nearest at 2.97 eV, where ε is −0.70 + 23i across c and 0.68 + 23i along c."]}, "run_times": {"this_property": ["r²SCAN single point with independent-particle optics (6 atoms, 726 k-points, 363-point k-mesh for the optics, 101 bands, k·p interpolation between the k-points): 54 s on 4 vCPUs (AMD EPYC)."]}}